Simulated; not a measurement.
{"formula": "BiRhS", "space_group": "P2_13", "property": "Seebeck coefficient against doping and temperature", "of": {"carriers": "electrons"}, "method": {"name": "Boltzmann equation at a constant relaxation time, on r²SCAN's bands with spin–orbit coupling", "program": "The DFT code and BoltzTraP2 26.3.1", "known_error": "In our tests on 18 doped crystals with gaps under 1 eV in r²SCAN, it missed 76 measured coefficients by 24 μV/K in the median, and nine in ten by under 100."}, "notes": ["BoltzTraP2 interpolated the bands from 251 k-points that symmetry leaves distinct, and misses further points near the edges by about 3 meV.", "The undoped values hang on the gap, and the coefficient above all on the assumption that electrons and holes have the same relaxation time. At 300 K they hold only for a perfect crystal, since a real one's defects can outnumber so few carriers.", "Each mass is that of one parabolic band with as many electrons and the same conductivity or Seebeck coefficient. Those are of the electrons alone, and count the undoped crystal's own among them.", "While one sign of carrier conducts, the coefficient depends on how the relaxation time changes with energy, and not on its length. The second set of values has scattering in proportion to the density of states, which in doped crystals missed measurements by more, nearly always falling short, and sometimes had the wrong sign.", "Doping only moves the Fermi level in the static crystal's bands, which is crude at 10²¹ per cm³. Phonon drag and polarons are left out, and whether the crystal can be so doped or so heated isn't calculated.", "The remaining notes are on the crystal's structure and ground state.", "Without spin–orbit coupling, the gap in r²SCAN of a compound of Pb, Bi or Po can be far wider than the real one, as it is in PbTe and Bi₂Te₃.", "With spin–orbit coupling a gap in r²SCAN is usually too narrow, so it needn't be nearer the real one than the gap without."], "caution": "Some of these results are doubtful; see the notes after them.", "structure": {"cell": {"a": 6.183}, "sites": [["Bi", "4a", 0.3723, 0.3723, 0.3723], ["Rh", "4a", 0.0205, 0.0205, 0.0205], ["S", "4a", 0.6185, 0.6185, 0.6185]], "relaxed_in": "r²SCAN", "starting_structure": "a calculated one from the Materials Project"}, "values": {"net_doping_per_cm3": [1e+18, 1e+19, 1e+20, 1e+21], "seebeck_coefficient_microvolt_per_K": {"300 K": [-658, -461, -270, -104], "600 K": [116, -344, -352, -168], "900 K": [99, 44, -282, -202]}, "seebeck_coefficient_with_scattering_by_density_of_states_microvolt_per_K": {"300 K": [-572, -379, -202, -75], "600 K": [331, -46, -295, -131], "900 K": [226, 206, -104, -166]}, "conductivity_over_relaxation_time_1e18_per_ohm_m_s": {"300 K": [0.024, 0.24, 2.4, 22], "600 K": [0.23, 0.3, 2.3, 22], "900 K": [1.8, 1.7, 2.6, 21]}, "undoped_seebeck_coefficient_microvolt_per_K": {"300 K": 368, "600 K": 184, "900 K": 104}, "undoped_seebeck_coefficient_with_scattering_by_density_of_states_microvolt_per_K": {"300 K": 667, "600 K": 354, "900 K": 228}, "undoped_conductivity_over_relaxation_time_1e18_per_ohm_m_s": {"300 K": 0.0011, "600 K": 0.24, "900 K": 1.8}, "undoped_carriers_of_each_sign_per_cm3": {"300 K": 1.2e+16, "600 K": 3.2e+18, "900 K": 2.8e+19}, "fermi_level_above_the_conduction_band_bottom_eV": {"300 K": [-0.13, -0.07, 0.0, 0.09], "600 K": [-0.25, -0.19, -0.08, 0.07], "900 K": [-0.27, -0.26, -0.16, 0.03]}, "conductivity_mass_in_electron_masses": {"300 K": [1.2, 1.2, 1.2, 1.3], "600 K": [1.2, 1.2, 1.3, 1.3], "900 K": [1.3, 1.3, 1.3, 1.4]}, "seebeck_mass_in_electron_masses": {"300 K": [3.6, 3.6, 3.7, 3.8], "600 K": [3.7, 3.7, 3.7, 3.6], "900 K": [3.4, 3.4, 3.4, 3.3]}, "highest_power_factor_over_relaxation_time_1e10_W_per_m_K2_s": {"300 K": 25, "600 K": 62, "900 K": 85}, "doping_at_that_power_factor_per_cm3": {"300 K": 6e+20, "600 K": 1e+21, "900 K": 1e+21}, "seebeck_coefficient_at_that_power_factor_microvolt_per_K": {"300 K": -139, "600 K": -168, "900 K": -202}, "gap_of_these_bands_eV": 0.45}, "ground_state": {"method": "r²SCAN", "program": "dft", "energy_above_hull_meV_per_atom": 0, "magnetic_order": "none"}, "notes_on_the_results": {"notes": ["The undoped crystal's own electrons and holes change the coefficient by 10 μV/K or more up to 10¹⁹ per cm³ at 600 K and up to 10²⁰ at 900 K, and the second set's often at heavier doping and lower temperature too. Those values, of which some even have their sign reversed, hang on the gap, and on giving electrons and holes the same relaxation time. r²SCAN usually makes a gap too narrow. HSE06 gives these bands a gap of 0.74 eV.", "The bands have a gap of 0.45 eV, against a gap of 0.59 eV without spin–orbit coupling.", "Within 0.3 eV of their bottom, the conduction bands have minima at a point near k = (0.45, 0.45, 0.45) (one valley, shared by 3 bands of one spin), at a point near k = (0.5, 0.5, 0.47) (one valley, with one spin, 0.02 eV higher), at a point near k = (0.15, 0.02, 0.02) (one valley, with one spin, 0.03 eV higher), at a point near k = (0.15, 0, 0) (one valley, with one spin, 0.04 eV higher) and further off at other points. Here k is in the reciprocal axes of the conventional cell. Valleys with a barrier of under 15 meV between them count as one. Where the coupling parts the spins, a valley that is named for a point may lie beside it.", "The highest power factor is sought among the dopings of 10¹⁷ to 10²¹ per cm³ that give the coefficient the carriers' own sign, and leave the Fermi level within 0.5 eV of the gap. At 600 and 900 K it is still rising at one of those limits."]}, "run_times": {"this_property": ["r²SCAN+SOC single point with band energies, 4 runs (12 atoms, 5×5×5 k-mesh): from 13 s (bands at 2 k-points) to 76 s (bands at 129 k-points) on 16 vCPUs (AMD EPYC), summing to 3.1 min.", "BoltzTraP2, band interpolation and Boltzmann transport (12 atoms, 18 bands, 251 irreducible k-points): 13 s on 4 vCPUs (AMD EPYC).", "BoltzTraP2, band interpolation and search for valleys (12 atoms, 18 bands, 251 irreducible k-points): 10 s on 4 vCPUs (AMD EPYC).", "Together these used 51 vCPU-minutes."]}}